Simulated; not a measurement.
{"formula": "TbGa3", "space_group": "P6_3/mmc", "property": "electric field gradients and quadrupole couplings", "method": {"name": "r²SCAN", "program": "our DFT code", "known_error": "In our tests on 74 crystals, 83 quadrupole couplings of various elements lay typically 10% from the measured ones, and within 25% four times in five, though small ones can be far off."}, "notes": ["The gradients are for atoms at rest. Vzz is the tensor's principal value of largest size. A coupling is the size of eQVzz/h, for the isotope's tabulated quadrupole moment Q (Stone, IAEA, INDC(NDS)-0833, 2021).", "In our tests on five metals of lanthanides with 4f in the core, each relaxed in both codes, our DFT code's and VASP's gradients at atoms other than the lanthanide and Pt differed by up to a quarter, and small ones and their asymmetries by more.", "Any hyperfine field from the 4f moments of Tb is left out.", "The remaining notes are on the crystal's structure and ground state.", "Tb is calculated as trivalent, with its 4f electrons held in the core, so their moment and levels are left out. Its PAW file is pslibrary's, regenerated with an added f projector that was set by agreement with VASP."], "caution": "Some of these results are doubtful; see the notes after them.", "structure": {"cell": {"a": 6.286, "c": 4.478}, "sites": [["Tb", "2c", "1/3", "2/3", 0.25], ["Ga", "6h", 0.8552, 0.7104, 0.25]], "relaxed_in": "r²SCAN", "starting_structure": "a calculated one from the Materials Project"}, "values": {"sites": {"Tb": {"Vzz_1e21_V_per_m2": null}, "Ga": {"Vzz_1e21_V_per_m2": -0.7, "asymmetry": 0.85, "Vzz_axis": "at right angles to c", "isotope": "69Ga", "quadrupole_coupling_size_MHz": 2.9, "highest_NQR_line_MHz": 1.61}}}, "ground_state": {"method": "r²SCAN", "program": "our DFT code", "energy_above_hull_meV_per_atom": 0, "magnetic_order_without_4f_moments": "none"}, "notes_on_the_results": {"notes": ["In 10²¹ V/m², Vzz comes out as −0.44 (asymmetry 0.00) at Tb. That isn't given as a value, since the 4f electrons are frozen as a round shell, which leaves out their own gradient.", "At Ga, a coarser mesh of k-points changes the gradient by 18%.", "By Löwdin's projections, Ga's p orbital along the axis of Vzz holds 0.71 electrons, and the two across it 0.69 each on average. These counts move charge from anions to cations, so they compare only between sites with like neighbours, and to about 0.03 electron. In our tests an imbalance of under 0.2 electron followed the gradient poorly.", "Where the asymmetry is near 1, Vzz's sign and axis say little."]}, "run_times": {"this_property": ["Our DFT code, r²SCAN single point with electric field gradients (8 atoms, 3,042 k-points): 10 s on 16 vCPUs (AMD EPYC).", "Our DFT code, r²SCAN single point with electric field gradients (8 atoms, 1,400 k-points): 16 s on 4 vCPUs (AMD EPYC).", "Our DFT code, r²SCAN single point (8 atoms, 704 k-points): 14 s on 4 vCPUs (AMD EPYC).", "Together these used 4.7 vCPU-minutes."]}}